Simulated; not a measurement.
{"formula": "LaCoIr2Ga4", "space_group": "R-3m", "property": "orbital make-up of the electronic states", "method": {"name": "r²SCAN, with Löwdin's projections of the states", "program": "our DFT code", "known_error": "In our tests on 61 crystals, our DFT code and VASP agreed within 0.05 eV on a centre and 1 point on a share nine times in ten, but another choice of orbitals often changes a share by 10 to 60% of itself, and typically moves a centre by 0.1 eV, or by 0.3 for an early metal's d and 0.7 for a metal's p."}, "notes": ["Our DFT code projects the states on free atoms' orbitals, made orthogonal by Löwdin's method, and our own script averages over energy, so counts and shares are approximate.", "A shell's centre is the mean energy of the middle 80% of its filled states, over all its element's atoms, and its marks are the means around their 10% and 90% points. Its count includes its share of the bonds, so a formally empty shell has one too.", "Energies are from the Fermi level, and states are counted down to −12 eV, or −17 for La 5d, Ga 4s and Ga 4p. A shell may have gaps between its marks, so its centre is a mean and needn't be a level. Weight in a distant band can pull a mark far out, and the centre too.", "Densities of states are of both spins, and are converged to about 5%, except beside narrow peaks and in dips. Those at the Fermi level are averaged over about 0.1 eV, so beside a steep edge they take in its tail.", "The rest of the states lies in shells that aren't named, such as most elements' outer s, or in no orbital, as between the atoms. Most metals' empty p shells aren't projected on, so their neighbours' counts and shares take in part of that weight.", "The d shell of La is wide enough to take in part of the neighbours' states, so its weight in the filled states and at the Fermi level can be too high.", "The f shell of La is empty in the free atom, so its count is mixed in from other states, and its weight in the filled states and at the Fermi level depends much on the projection.", "These states are calculated without spin–orbit coupling, which would split Ir 5d.", "The remaining notes are on the crystal's structure and ground state.", "r²SCAN puts the magnetic metals Cr, Fe and Co too low in energy beside many of their compounds, so one that has been made can seem unstable, most of all where that element is among its competing phases.", "r²SCAN can give a metal moments that are too large, or that the real one lacks, and can choose the wrong order."], "caution": "The crystal's structure or ground state is in some doubt; see the notes after the results.", "values": {"filled_shells": {"La 5d": {"electrons_per_atom": 2.1, "centre_eV": -2.11, "lower_mark_eV": -6.4, "upper_mark_eV": -0.3}, "La 4f": {"electrons_per_atom": 0.1, "centre_eV": -1.56, "lower_mark_eV": -4.5, "upper_mark_eV": -0.2}, "Co 3d": {"electrons_per_atom": 7.9, "centre_eV": -1.86, "lower_mark_eV": -4.0, "upper_mark_eV": -0.7}, "Ir 5d": {"electrons_per_atom": 8.1, "centre_eV": -2.89, "lower_mark_eV": -5.4, "upper_mark_eV": -1.1}, "Ga 4s": {"electrons_per_atom": 1.1, "centre_eV": -7.16, "lower_mark_eV": -10.0, "upper_mark_eV": -3.0}, "Ga 4p": {"electrons_per_atom": 2.1, "centre_eV": -3.83, "lower_mark_eV": -8.4, "upper_mark_eV": -0.8}}, "states_at_the_fermi_level_per_eV_per_atom": 0.46, "mean_states_per_eV_per_atom_in_ranges_from_the_fermi_level": {"−1.5 to 0 eV": 0.73, "−0.3 to 0 eV": 0.46, "0 to 0.3 eV": 0.38, "0 to 1.5 eV": 0.44}, "shares_at_the_fermi_level_percent": {"Ga 4p": 26, "Ir 5d": 25, "La 5d": 20, "Co 3d": 19, "La 4f": 3, "Ga 4s": 2, "the rest": 5}, "states_at_the_fermi_level_per_eV_per_atom_of_its_element": {"La 5d": 0.75, "La 4f": 0.099, "Co 3d": 0.72, "Ir 5d": 0.45, "Ga 4s": 0.019, "Ga 4p": 0.24}}, "structure": {"cell": {"a": 4.208, "c": 26.586}, "sites": [["La", "3a", 0, 0, 0], ["Co", "3b", 0, 0, 0.5], ["Ir", "6c", 0, 0, 0.2306], ["Ga", "6c", 0, 0, 0.1341], ["Ga", "6c", 0, 0, 0.4067]], "relaxed_in": "r²SCAN", "starting_structure": "a calculated one from the Alexandria database"}, "ground_state": {"method": "r²SCAN", "program": "our DFT code", "energy_above_hull_meV_per_atom": 89, "magnetic_order": "antiferromagnetic"}, "notes_on_the_results": {"notes": ["Within 1.5 eV of the Fermi level the density of states, per eV and atom and averaged over about 0.1 eV, is highest (1.02) at −1.25 eV. Within 1.5 eV of the Fermi level it is lowest (0.36) at +0.30 eV.", "The remaining notes are on the crystal's structure and ground state.", "A non-collinear magnetic order, of which none was calculated, is likely to be lower."]}, "run_times": {"this_property": ["Our DFT code, r²SCAN single point with density of states (32 atoms, 5×5×5 k-mesh, 810-point k-mesh for the density of states, spin-polarised): 6.2 min on 16 vCPUs (AMD EPYC)."]}}